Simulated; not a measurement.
{"formula": "InAlN2", "space_group": "Pmc2_1", "property": "band gap's change with temperature", "method": {"name": "the non-adiabatic theory of Allen, Heine and Cardona, with r²SCAN's electrons and harmonic phonons from displaced atoms in a supercell, and a learned potential's thermal expansion", "program": "VASP 6.6.1, with our DFT code for the Born charges, the electronic permittivity and the expansion's effect on the gap; UPET 0.3.1 for the learned potentials; phonopy 4.13.0 to test the phonons; and our own scripts for the force constants, the longest polar waves, Fröhlich's estimate and the expansion", "known_error": "In our tests on tetrahedral group IV, III–V and II–VI semiconductors, 12 slopes near 300 K were typically 12% off measurement, mostly too gentle, and 15 zero-point shifts 40% off (most against the values in Miglio et al., arXiv:2011.12765), mostly too large in size, but other crystals may err far more: in LiH the method missed nearly all of the gap's measured fall from 0 to 300 K."}, "notes": ["Each shift, and each change of the cell, is from the static crystal, whose atoms are at rest. A band edge's shift is positive upward in energy. The edges' wave vectors are the ground state's, and a real or warm crystal may order its valleys otherwise. Excitons, spin–orbit coupling and the phonons' anharmonicity are left out.", "The thermal expansion is by the quasi-harmonic approximation to first order, in the learned potential PET-OMAD, on a structure that the potential relaxed and DFT didn't. Its strains are put on the cell that is given, and DFT gives their effect on the gap.", "Such potentials' expansions are typically 10 to 20% off measurement, and sometimes far more, and they often err on which axis expands more.", "The phonons were calculated in one supercell, of 96 atoms and with one wave vector for its electrons, and interpolated to a mesh of 26×14×16, with a correction for longer polar waves.", "A broadening of the levels by 20 meV leaves the polar phonons' part of the slope unsure by about 20%, and usually too steep.", "The interpolation has the atoms' dipoles but not their quadrupoles, which overstates the piezoelectric coupling to sound, and can steepen the gap's fall by a few hundredths of a meV/K.", "Fröhlich's binding, αħω, is what the field of the polar phonons alone would give a carrier at its band edge, and is only for comparison. Its mass is the square of the mean of √m over directions and over the edge's bands, a polar phonon's energy from the edge.", "The gap at 300 K is the ground state's gap plus the shift, so it has that gap's error.", "The remaining notes are on the crystal's structure and ground state.", "The gap in r²SCAN is typically 20 to 30% too narrow, by our tests."], "values": {"slope_at_300_K_meV_per_K": -0.34, "zero_point_shift_meV": -227, "shift_at_300_K_meV": -280, "change_from_0_to_300_K_meV": -53, "band_gap_at_300_K_in_r²SCAN_eV": 1.5, "by_vibrations_at_a_fixed_lattice": {"slope_at_300_K_meV_per_K": -0.3, "zero_point_shift_meV": -195, "shift_at_300_K_meV": -245}, "by_thermal_expansion": {"slope_at_300_K_meV_per_K": -0.04, "zero_point_shift_meV": -32, "shift_at_300_K_meV": -35}, "valence_edge_at_a_fixed_lattice": {"at": "Γ", "slope_at_300_K_meV_per_K": 0.17, "zero_point_shift_meV": 120, "shift_at_300_K_meV": 150}, "conduction_edge_at_a_fixed_lattice": {"at": "Γ", "slope_at_300_K_meV_per_K": -0.13, "zero_point_shift_meV": -74, "shift_at_300_K_meV": -95}, "frohlich_coupling": {"hole": 1.3, "electron": 0.48}, "frohlich_binding_meV": {"hole": 109, "electron": 41}, "frohlich_mass_m_e": {"hole": 1.5, "electron": 0.21}, "mean_electronic_permittivity": 5.5, "mean_static_permittivity": 10.1, "mean_polar_phonon_meV": 85, "mean_phonon_meV": 53, "rms_displacement_along_one_axis_pm": {"N": {"0 K": 5.0, "300 K": 6.6}, "Al": {"0 K": 4.3, "300 K": 6.0}, "In": {"0 K": 3.3, "300 K": 6.4}}, "volume_change_in_a_learned_potential_percent": {"0 K": 0.71, "300 K": 0.82}, "axes_change_at_300_K_in_a_learned_potential_percent": {"a": 0.35, "b": 0.17, "c": 0.3}}, "measured": ["Measured on Al0.5In0.5N (alloy, wurtzite, P63mc): optical gap 2.56 eV (film, sputtered on sapphire, degenerate n-type 10^20-10^21 cm-3, Burstein-Moss shifted)."], "structure": {"cell": {"a": 3.294, "b": 5.771, "c": 5.372}, "sites": [["In", "2a", 0, 0.176, 0], ["Al", "2b", 0.5, 0.3394, 0.4984], ["N", "2a", 0, 0.1893, 0.5937], ["N", "2b", 0.5, 0.3659, 0.1484]], "relaxed_in": "r²SCAN", "starting_structure": "an ordered model of a disordered alloy, made by putting other elements into a structure from the Materials Project or the Crystallography Open Database and relaxing it with the learned potential PET-OMat"}, "ground_state": {"method": "r²SCAN", "program": "our DFT code", "energy_above_hull_meV_per_atom": 39, "band_gap_eV": 1.78, "magnetic_order": "none"}, "notes_on_the_results": {"notes": ["A second learned potential, PET-MAD, gives its own expansion, likewise of a structure that it relaxed, which moves the gap by −33 meV at 0 K and −39 meV at 300 K, with a slope of −0.051 meV/K.", "Halving that mesh moves the shifts at 0 and 300 K by 13 and 10 meV, and the slope by 0.01 meV/K.", "In VASP's runs for the vibrations, the gap between the wave vectors of the ground state's edges is 1.80 eV before any shift.", "The remaining notes are on the crystal's structure and ground state.", "Another structure of this formula, one from the Materials Project in space group Pna2_1, lies 26 meV per atom below the crystal."]}, "run_times": {"this_property": ["Our DFT code, r²SCAN single point, 8 runs (8 atoms): from 7 s (144 k-points) to 11 s (400 k-points) on 4 vCPUs (AMD EPYC), summing to 76 s.", "Our DFT code, r²SCAN DFPT permittivity and Born charges with their ground state (8 atoms, 144 k-points, further k-points of its own for the field's response): 15 s on 16 vCPUs (AMD EPYC).", "The learned potential PET-OMAD, relaxation, and quasi-harmonic phonons in supercells (8-atom unit cell): 89 s on 4 vCPUs (Intel Xeon).", "Our DFT code, r²SCAN single point with band energies, 7 runs (8 atoms, 90 k-points, bands at 64 k-points): 8 to 9 s each on 4 vCPUs (AMD EPYC), summing to 57 s.", "The learned potential PET-MAD, relaxation, and quasi-harmonic phonons in supercells (8-atom unit cell): 1.7 min on 4 vCPUs (Intel Xeon)."]}}